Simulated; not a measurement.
{"formula": "CeAgAl3", "space_group": "I4mm", "property": "magnetic ground state among collinear orders", "method": {"name": "r²SCAN", "program": "dft", "known_error": "On compounds of Ce, Yb and the actinides in our tests, it told rightly whether a magnet has a net moment or is an antiferromagnet in 29 of 41, and gave moments to 30 of 43 that have no magnetic order. Its competing phases and elements may have used any of our builds. Put on one zero, their energies agreed within 0.13 meV per atom in nine of ten, but about one magnetic run in fifty ended in another state."}, "notes": ["The moments are spins alone, and a site's is that within a sphere whose radius is about 0.4 of its atom's shortest bond.", "r²SCAN leaves the 4f electron of trivalent Ce at the Fermi level, which can make an insulator a metal. A partly filled 4f shell has several states in r²SCAN, and a calculation can end in one that is up to 0.1 eV per atom above the lowest.", "r²SCAN can give a metal moments that are too large, or that the real one lacks, and can choose the wrong order.", "The moment on Ce is the spin alone, without the orbital moment, which opposes the spin and is usually larger."], "caution": "Some of these results are doubtful; see the notes after them.", "values": {"magnetic_order": "antiferromagnetic", "kind_of_order_is_decided_in_this_method": false, "net_moment_μB_per_formula_unit": 0.0, "site_moments_μB": {"Ce": [0.97, -0.97]}, "list_of_orders": [{"order": "the ground state's order (spins opposed in all of the Ce–Ce pairs at 4.30 Å and half at 6.34 Å)", "energy_meV_per_magnetic_atom": -2.0}, {"order": "spins opposed in none of the Ce–Ce pairs at 4.30 Å and all at 6.34 Å", "energy_meV_per_magnetic_atom": -0.8}, {"order": "spins opposed in half of the Ce–Ce pairs at 4.30 Å and half at 6.34 Å", "energy_meV_per_magnetic_atom": -0.3}, {"order": "parallel spins", "energy_meV_per_magnetic_atom": 0}]}, "structure": {"cell": {"a": 4.303, "c": 11.121}, "sites": [["Ce", "2a", 0, 0, 0], ["Ag", "2a", 0, 0, 0.3648], ["Al", "2a", 0, 0, 0.5914], ["Al", "4b", 0, 0.5, 0.2366]], "relaxed_in": "r²SCAN", "starting_structure": "a calculated one from the Materials Project"}, "ground_state": {"method": "r²SCAN", "program": "dft", "energy_above_hull_meV_per_atom": 0}, "notes_on_the_results": {"notes": ["By their coarse meshes of k-points, the list's energies can be several meV off.", "Learned potentials relaxed some other structures of this formula and put them higher, and DFT didn't calculate them, so one may still be lower.", "The magnetic order is undecided, since the lowest states are too close to rank with confidence. One of them has a net moment of 1.0 μB per formula unit, and the values are for another. Spins are opposed in all of the Ce–Ce pairs at 4.30 Å and in none at 6.09 Å. The spins form alternating (110) layers, 3.0 Å apart.", "This is the lowest state found from five collinear starts. The list's distances and energies, per Ce, are from rougher runs with fewer k-points, on the structure relaxed from parallel spins. With the full k-points, and relaxed only where that promised a gain, this state lies 1.2 meV per Ce below parallel spins. Relaxing this order promised next to no gain, so its structure is the one to which the parallel start relaxed. The list leaves out the state without moments, which lies at +352."]}}